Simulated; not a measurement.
{"formula": "AgCu2SbSe4", "space_group": "I-42m", "property": "orbital make-up of the electronic states", "method": {"name": "r²SCAN, with Löwdin's projections of the states", "program": "our DFT code", "known_error": "In our tests on 61 crystals, our DFT code and VASP agreed within 0.05 eV on a centre and 1 point on a share nine times in ten, but another choice of orbitals often changes a share by 10 to 60% of itself, and typically moves a centre by 0.1 eV, or by 0.3 for an early metal's d and 0.7 for a metal's p."}, "notes": ["Our DFT code projects the states on free atoms' orbitals, made orthogonal by Löwdin's method, and our own script averages over energy, so counts and shares are approximate.", "A shell's centre is the mean energy of the middle 80% of its filled states, over all its element's atoms, and its marks are the means around their 10% and 90% points. Its count includes its share of the bonds, so a formally empty shell has one too.", "Energies are from the Fermi level, and states are counted down to −12 eV, or −17 for Sb 5s, Sb 5p and Se 4p. A shell may have gaps between its marks, so its centre is a mean and needn't be a level. Weight in a distant band can pull a mark far out, and the centre too.", "Densities of states are of both spins, and are converged to about 5%, except beside narrow peaks and in dips. Those at the Fermi level are averaged over about 0.1 eV, so beside a steep edge they take in its tail.", "The rest of the states lies in shells that aren't named, such as most elements' outer s, or in no orbital, as between the atoms. Most metals' empty p shells aren't projected on, so their neighbours' counts and shares take in part of that weight.", "These states are calculated without spin–orbit coupling, which would split Sb 5p and Se 4p.", "The remaining notes are on the crystal's structure and ground state.", "r²SCAN puts Cu's and Ag's filled d levels too high, so such a compound's gap is typically 0.6 to 1.1 eV too narrow, and can close."], "values": {"filled_shells": {"Ag 4d": {"electrons_per_atom": 9.8, "centre_eV": -3.86, "lower_mark_eV": -4.9, "upper_mark_eV": -2.2}, "Cu 3d": {"electrons_per_atom": 9.7, "centre_eV": -2.18, "lower_mark_eV": -3.9, "upper_mark_eV": -1.0}, "Sb 5s": {"electrons_per_atom": 1.6, "centre_eV": -10.71, "lower_mark_eV": -14.8, "upper_mark_eV": -6.0}, "Sb 5p": {"electrons_per_atom": 2.6, "centre_eV": null, "lower_mark_eV": null, "upper_mark_eV": -1.8}, "Se 4p": {"electrons_per_atom": 4.7, "centre_eV": -3.69, "lower_mark_eV": -5.8, "upper_mark_eV": -0.9}}, "states_at_the_fermi_level_per_eV_per_atom": 0.049, "mean_states_per_eV_per_atom_in_ranges_from_the_fermi_level": {"−1.5 to 0 eV": 0.7, "−0.3 to 0 eV": 0.17, "0 to 0.3 eV": 0.076, "0 to 1.5 eV": 0.17}, "shares_at_the_fermi_level_percent": {"Se 4p": 58, "Cu 3d": 28, "Sb 5s": 5, "Ag 4d": 4, "Sb 5p": 1, "the rest": 4}, "states_at_the_fermi_level_per_eV_per_atom_of_its_element": {"Ag 4d": 0.016, "Cu 3d": 0.054, "Sb 5s": 0.021, "Sb 5p": 0.003, "Se 4p": 0.056}}, "structure": {"cell": {"a": 5.849, "c": 11.297}, "sites": [["Ag", "2a", 0, 0, 0], ["Cu", "4d", 0, 0.5, 0.25], ["Sb", "2b", 0, 0, 0.5], ["Se", "8i", 0.245, 0.245, 0.3594]], "relaxed_in": "r²SCAN", "starting_structure": "a calculated one from the Alexandria database"}, "ground_state": {"method": "r²SCAN", "program": "our DFT code", "energy_above_hull_meV_per_atom": 15, "magnetic_order": "none"}, "notes_on_the_results": {"notes": ["Part of Sb 5p lies far down, among the s bands, which pull its lower mark down to −13.4 eV, and can pull its centre too, which comes out at −5.53 eV, so neither is given as a value.", "Within 1.5 eV of the Fermi level the density of states, per eV and atom and averaged over about 0.1 eV, is highest (1.17) at −1.35 eV. It stays above half of that from −2.93 to −0.38 eV, which reaches beyond those 1.5 eV. Within 1.5 eV of the Fermi level it is lowest (0.000) at +1.30 eV."]}, "run_times": {"this_property": ["Our DFT code, r²SCAN single point with density of states (8 atoms, 7×7×7 k-mesh, 13×13×13 k-mesh for the density of states): 28 s on 16 vCPUs (AMD EPYC)."]}}